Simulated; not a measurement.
{"material": "amorphous Zr₀.₈Y₀.₂O₁.₉ on Ge", "family": "amorphous insulators on silicon, germanium and other cubic channels", "design": {"channel": "Ge", "host": "Zr", "guest": "Y", "share": 0.2, "nitrogen": 0}, "what": "one cell of amorphous Zr₀.₈Y₀.₂O₁.₉", "formula": "Y6Zr24O57", "method": "Quenched from the melt with the learned potential PET-MAD, which also gave the vibrations, and relaxed with its cell in r²SCAN (our DFT code). The gap with vibrations is from one snapshot, so its difference from the gap at rest is noisy. A gap is at Γ. It passes over one filled level for every 20 anions, and up to as many empty ones that are spread over fewer than ten atoms. The optical permittivity is from r²SCAN in VASP.", "check_against_measurements": {"summary": "This method failed its check, against internal photoemission from one group on 12 channels and photoemission from seven groups on silicon. Between channels, a change in the insulator's conduction edge over the channel's valence edge was 0.68 eV off (root mean square), where 0.5 was allowed and predicting no change gives 0.70. A change of insulator was 0.69 eV off for electrons, against 0.64, and 0.87 for holes, against 0.92. Without silica, both were about twice as far off as predicting no change. Against internal photoemission, the conduction edges of insulators other than silica lay 0.5 eV too low on silicon, on average, and 0.5 eV too high on germanium. Barriers for holes were 0.7 eV too high on average, and Al₂O₃'s and HfO₂'s on silicon 0.9 to 2.3 eV too high. Nine of the alloy channels weren't compared, SiGe among them. The channel's gap, which the barrier for electrons subtracts, is unchecked, as are the density, the permittivity and the bonds.", "properties": {}}, "caveats": ["By our own rule, a cell is partly crystallised if its cations' strongest Bragg peak is over half a perfect crystal's. Glassy ones have 0.15 to 0.4 of it, and some lie between.", "The hybrid's gaps of these glasses can miss those of real films by about 2 eV either way. Silica's is 9.9 eV against a measured 8.9 (Afanas'ev and Stesmans, 2000)."], "quench_ps": 13.8, "partly_crystallised": false, "density_g_cm3": 5.144, "optical_permittivity_zz": 4.237, "gap_ev": {"r2scan": 4.26, "hse06": 5.342, "dielectric_dependent_pbe0": 5.976, "dielectric_dependent_pbe0_with_vibrations": 5.624}, "cations": {"Y": {"anions_around": 6.333, "median_bond_angstrom": 2.291}, "Zr": {"anions_around": 6.417, "median_bond_angstrom": 2.111}}, "largest_force_left_ev_angstrom": 0.042, "structure_from_learned_potential": {"lattice_angstrom": [[10.552, 0.0, 0.0], [0.0, 10.552, 0.0], [0.0, 0.0, 10.552]], "sites_fractional": [["Y", 0.1116, 0.3022, 0.5179], ["O", 0.9191, 0.5076, 0.0824], ["O", 0.5821, 0.3594, 0.8083], ["Zr", 0.866, 0.0776, 0.4582], ["O", 0.1778, 0.0265, 0.915], ["O", 0.5275, 0.4819, 0.3601], ["O", 0.8108, 0.6978, 0.3918], ["O", 0.7695, 0.4094, 0.6349], ["Zr", 0.333, 0.1036, 0.3142], ["O", 0.7655, 0.2858, 0.9955], ["O", 0.6582, 0.272, 0.2166], ["Zr", 0.3424, 0.4683, 0.3018], ["Zr", 0.8908, 0.8293, 0.2745], ["O", 0.9483, 0.9717, 0.8622], ["Zr", 0.0616, 0.884, 0.0037], ["O", 0.9266, 0.9754, 0.1154], ["O", 0.0571, 0.7344, 0.2219], ["Zr", 0.8326, 0.1022, 0.967], ["Zr", 0.8333, 0.351, 0.1788], ["O", 0.1635, 0.9542, 0.1662], ["Zr", 0.1427, 0.5891, 0.6105], ["Y", 0.6103, 0.9044, 0.834], ["O", 0.7051, 0.099, 0.7987], ["O", 0.5612, 0.7619, 0.3253], ["O", 0.5742, 0.6733, 0.8955], ["Zr", 0.3319, 0.9969, 0.0331], ["O", 0.2145, 0.7219, 0.4802], ["O", 0.5078, 0.2741, 0.5951], ["O", 0.3738, 0.2847, 0.3771], ["Y", 0.2942, 0.8661, 0.6131], ["O", 0.6791, 0.6389, 0.5941], ["O", 0.479, 0.1071, 0.0636], ["Y", 0.6436, 0.8259, 0.5024], ["O", 0.2409, 0.1693, 0.1388], ["O", 0.5218, 0.0939, 0.3462], ["Zr", 0.5726, 0.2762, 0.3878], ["O", 0.2189, 0.7683, 0.0114], ["Zr", 0.9191, 0.8367, 0.7123], ["O", 0.3605, 0.2911, 0.8966], ["O", 0.749, 0.952, 0.346], ["O", 0.8114, 0.9285, 0.5934], ["Zr", 0.3778, 0.351, 0.7123], ["Zr", 0.9471, 0.4007, 0.8704], ["O", 0.675, 0.5184, 0.1084], ["O", 0.3012, 0.5455, 0.9978], ["Zr", 0.8524, 0.5397, 0.5143], ["O", 0.7807, 0.7798, 0.8308], ["O", 0.7924, 0.5187, 0.8542], ["Zr", 0.6266, 0.549, 0.7526], ["O", 0.1086, 0.4342, 0.9574], ["O", 0.1568, 0.1705, 0.369], ["O", 0.0418, 0.4476, 0.714], ["O", 0.9709, 0.2272, 0.0862], ["O", 0.4287, 0.5373, 0.7483], ["O", 0.411, 0.3855, 0.146], ["O", 0.4182, 0.8765, 0.9093], ["O", 0.3867, 0.9192, 0.2035], ["Zr", 0.2338, 0.8097, 0.299], ["Y", 0.5963, 0.9504, 0.2004], ["O", 0.982, 0.7107, 0.9683], ["O", 0.7106, 0.1869, 0.4993], ["Zr", 0.681, 0.246, 0.6826], ["Zr", 0.6596, 0.6043, 0.2776], ["O", 0.5035, 0.8758, 0.6473], ["O", 0.7836, 0.4587, 0.3477], ["Zr", 0.1244, 0.5973, 0.0856], ["Zr", 0.3665, 0.679, 0.8882], ["O", 0.0975, 0.9282, 0.6711], ["O", 0.7526, 0.7588, 0.1524], ["Zr", 0.0847, 0.1007, 0.7531], ["O", 0.0294, 0.4897, 0.4668], ["O", 0.9968, 0.9662, 0.3611], ["O", 0.9791, 0.1558, 0.5904], ["O", 0.9061, 0.2131, 0.3203], ["O", 0.3037, 0.6472, 0.2396], ["Zr", 0.2509, 0.3399, 0.0439], ["O", 0.2679, 0.4442, 0.5658], ["O", 0.9462, 0.2156, 0.8303], ["O", 0.2383, 0.7023, 0.7416], ["Zr", 0.0501, 0.1142, 0.2189], ["Zr", 0.7908, 0.6489, 0.9946], ["Y", 0.5574, 0.3003, 0.0219], ["O", 0.2905, 0.9542, 0.4261], ["O", 0.1709, 0.4395, 0.2032], ["O", 0.224, 0.2134, 0.6828], ["O", 0.6933, 0.9854, 0.0171], ["O", 0.962, 0.6766, 0.6209]]}, "structure_after_r2scan": {"lattice_angstrom": [[10.758, -0.029, 0.058], [-0.029, 10.377, 0.441], [0.058, 0.441, 10.53]], "sites_fractional": [["Y", 0.1458, 0.311, 0.4892], ["O", 0.926, 0.5015, 0.0906], ["O", 0.5921, 0.3449, 0.8143], ["Zr", 0.8741, 0.0862, 0.4472], ["O", 0.177, 0.019, 0.9028], ["O", 0.526, 0.4795, 0.3432], ["O", 0.8106, 0.7051, 0.3969], ["O", 0.7767, 0.416, 0.6462], ["Zr", 0.3283, 0.1262, 0.3035], ["O", 0.784, 0.2648, 0.0206], ["O", 0.6467, 0.2739, 0.223], ["Zr", 0.3578, 0.4757, 0.2565], ["Zr", 0.8818, 0.8437, 0.268], ["O", 0.9437, 0.9706, 0.8545], ["Zr", 0.0588, 0.8798, 0.9978], ["O", 0.9266, 0.991, 0.1016], ["O", 0.0359, 0.7402, 0.2147], ["Zr", 0.8197, 0.0886, 0.9513], ["Zr", 0.8126, 0.363, 0.1913], ["O", 0.1535, 0.9462, 0.1533], ["Zr", 0.1419, 0.5879, 0.6288], ["Y", 0.5987, 0.8953, 0.8355], ["O", 0.7026, 0.0868, 0.7911], ["O", 0.5651, 0.7649, 0.3331], ["O", 0.5741, 0.6657, 0.9026], ["Zr", 0.3253, 0.9861, 0.0301], ["O", 0.1984, 0.7373, 0.493], ["O", 0.5178, 0.2811, 0.5966], ["O", 0.3556, 0.2958, 0.395], ["Y", 0.289, 0.876, 0.6154], ["O", 0.6752, 0.6392, 0.5985], ["O", 0.4804, 0.09, 0.0473], ["Y", 0.6435, 0.8336, 0.5075], ["O", 0.2468, 0.1509, 0.1246], ["O", 0.5099, 0.0955, 0.3496], ["Zr", 0.5603, 0.2736, 0.3947], ["O", 0.2086, 0.7507, 0.0086], ["Zr", 0.9204, 0.8358, 0.7129], ["O", 0.3508, 0.2935, 0.8952], ["O", 0.7467, 0.9658, 0.3366], ["O", 0.8188, 0.9326, 0.5835], ["Zr", 0.381, 0.3503, 0.7099], ["Zr", 0.9601, 0.3958, 0.8999], ["O", 0.6831, 0.5188, 0.1213], ["O", 0.3478, 0.5336, 0.0521], ["Zr", 0.862, 0.5446, 0.5215], ["O", 0.7702, 0.7784, 0.8225], ["O", 0.7962, 0.5092, 0.8719], ["Zr", 0.6327, 0.5441, 0.7646], ["O", 0.1311, 0.4858, 0.9573], ["O", 0.1487, 0.1733, 0.3443], ["O", 0.0477, 0.4473, 0.7397], ["O", 0.0499, 0.2582, 0.0387], ["O", 0.4367, 0.5307, 0.7638], ["O", 0.404, 0.3199, 0.1573], ["O", 0.4107, 0.8609, 0.9127], ["O", 0.3755, 0.9087, 0.2052], ["Zr", 0.2158, 0.8187, 0.3095], ["Y", 0.5833, 0.9529, 0.2033], ["O", 0.9701, 0.7182, 0.9574], ["O", 0.7171, 0.1941, 0.4938], ["Zr", 0.6903, 0.2483, 0.6776], ["Zr", 0.6674, 0.6125, 0.2865], ["O", 0.5007, 0.8808, 0.6461], ["O", 0.784, 0.461, 0.3592], ["Zr", 0.1144, 0.5949, 0.111], ["Zr", 0.3666, 0.6655, 0.8997], ["O", 0.0926, 0.9336, 0.6717], ["O", 0.7555, 0.7541, 0.1532], ["Zr", 0.0751, 0.1108, 0.7434], ["O", 0.034, 0.4912, 0.4807], ["O", 0.9957, 0.9676, 0.3528], ["O", 0.9895, 0.1709, 0.5674], ["O", 0.9078, 0.2122, 0.2831], ["O", 0.2685, 0.6477, 0.2557], ["Zr", 0.2406, 0.3396, 0.038], ["O", 0.2703, 0.4552, 0.5851], ["O", 0.9317, 0.2193, 0.8201], ["O", 0.2466, 0.6961, 0.7473], ["Zr", 0.057, 0.1204, 0.1914], ["Zr", 0.79, 0.6511, 0.9928], ["Y", 0.5556, 0.2845, 0.0251], ["O", 0.2837, 0.9654, 0.4196], ["O", 0.1748, 0.4238, 0.2128], ["O", 0.2284, 0.2092, 0.6736], ["O", 0.686, 0.9681, 0.0169], ["O", 0.9599, 0.6753, 0.6296]]}, "run_times": ["r²SCAN and HSE06 on the channel's crystal in our DFT code (8 atoms): 44 s on 16 vCPUs (Intel Xeon).", "melt, quench and vibrations of the glass with PET-MAD, 6 runs (87 atoms): 726 to 2,023 s each on 4 vCPUs (AMD EPYC, Intel Xeon).", "r²SCAN relaxation of the glass in our DFT code, 6 runs (87 atoms): 100 to 357 s each on 16 vCPUs (AMD EPYC, Intel Xeon).", "levels of the glass in our DFT code, once with HSE06 and twice with dielectric-dependent PBE0, 6 runs (87 atoms): 132 to 382 s each on 16 vCPUs (AMD EPYC).", "melt and quench of the insulator on the channel with PET-MAD, 10 runs (220 atoms): 505 to 1,311 s each on 16 vCPUs (AMD EPYC, Intel Xeon).", "r²SCAN relaxation of the stack in our DFT code, 10 runs (220 atoms): 168 to 825 s each on 16 vCPUs (AMD EPYC, Intel Xeon)."]}